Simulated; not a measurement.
{"formula": "FeRh4AgGa2", "space_group": "P4/mmm", "property": "optical response and colour of a metal", "method": {"name": "r²SCAN", "program": "dft", "known_error": "In our tests on 21 metals, its reflectance near 633 nm missed the measured one by 4 percentage points in the median, but by 19 to 28 in copper, TiN and AuAl₂, and in an earlier test by 38 in VN."}, "notes": ["The spectrum is that of independent particles, without local fields or spin–orbit coupling. The free electrons' damping isn't calculated, but taken as 0.1 eV. The transitions between bands are smeared by 0.1 eV, and their lifetimes, which would smooth peaks and dips, are left out.", "A reflectance is a flat surface's at normal incidence, and the colour is that of its mirror reflection in daylight. They and ε are means over polarisations. The film is free-standing and has that mean ε, and the sunlight is AM1.5G. The sphere is far smaller than the wavelength, and a value for a range is a mean over photon energy.", "These are the figures of the magnetic order that is given, and can change much with that order. The plasma energy and colour can be far off if the moments are false.", "The lowest plasmon is taken as the first energy at which ε₁ rises through zero with an ε₂ under 2, or under 5 if that zero is sharp. The strongest peak of energy loss can lie far higher. Over 8 eV ε₁ often grazes zero, so the plasmon can be many eV wide, and another zero could have counted. Its energy hasn't been tested against measurement.", "The remaining notes are on the crystal's structure and ground state.", "r²SCAN puts the magnetic metals Cr, Fe and Co too low in energy beside many of their compounds, so one that has been made can seem unstable, most of all where that element is among its competing phases.", "r²SCAN can give a metal moments that are too large, or that the real one lacks, and can choose the wrong order."], "structure": {"cell": {"a": 4.248, "c": 6.194}, "sites": [["Fe", "1a", 0, 0, 0], ["Rh", "4i", 0, 0.5, 0.2355], ["Ag", "1d", 0.5, 0.5, 0.5], ["Ga", "1b", 0, 0, 0.5], ["Ga", "1c", 0.5, 0.5, 0]], "relaxed_in": "r²SCAN", "starting_structure": "a calculated one from the Open Quantum Materials Database"}, "values": {"unscreened_plasma_energy_of_free_electrons_eV": 4.53, "least_unscreened_plasma_energy_over_polarisations_eV": 4.35, "polarisation_of_plasmon_and_onset": "none, as they are those of the mean ε", "lowest_plasmon_eV": 16.95, "interband_onset_eV": null, "reflectance_percent": {"450 nm": 55, "550 nm": 57, "633 nm": 58, "650 nm": 59}, "permittivity_at_633_nm": {"ε1": -0.18, "ε2": 26}, "interband_ε2": {"0.5 eV": 26, "0.75 eV": 19, "1 eV": 24, "1.25 eV": 32, "1.5 eV": 29, "2 eV": 25, "3 eV": 16, "5 eV": 7.0}, "plasmonic_quality_−ε1/ε2_at_633_nm": 0.01, "colour_CIELAB": {"L*": 80, "a*": 0, "b*": 2, "C*": 2}, "sunlight_absorbed_by_an_opaque_piece_percent": 42, "daylight_through_a_10_nm_film_percent": 18, "width_of_hyperbolic_range_eV": 0.0, "absorption_of_a_small_sphere_in_water_um2_per_um3": {"400 to 700 nm": 13, "700 to 1350 nm": 4.2}, "mean_interband_ε2_from_800_to_2500_nm": 25}, "ground_state": {"method": "r²SCAN", "program": "dft", "energy_above_hull_meV_per_atom": 65, "magnetic_order": "ferromagnetic"}, "notes_on_the_results": {"notes": ["The free electrons' plasma energy is 4.53 eV (4.6 across c and 4.4 along c). The mean ε₁ first rises through zero at 0.83 eV, but with an ε₂ of 24 that is too damped to count as a plasmon. The lowest zero that is sharp, or has little loss, is the plasmon at 16.95 eV.", "Up to 8 eV, the mean ε₂ of the transitions between bands has a local peak of 32 at 1.3 eV. It is already over 1 at 0.3 eV, the lowest energy that is looked at, so no onset is given. A clear window, in which it stays under 1 just above the plasmon, is looked for only where the plasmon lies under 5 eV.", "At 633 nm, by axis, ε is 1.3 + 26i across c and −3.1 + 27i along c. Depending on the polarisation, it reflects 57% across c and 60% along c, a contrast of 3 points.", "The absorption of a small sphere of it in water has no strong, clear peak between 0.5 and 5 eV, but rises to 61 μm² per μm³ by 5 eV. The sphere's plasmon needs ε₁ near −3.5 and a small ε₂.", "From 1.79 eV to 2.21 eV, ε₁ is negative for one polarisation and positive for another, and that is the widest of several such stretches. But to count as hyperbolic it has to be larger in size than ε₂ in both, and no such range is 0.05 eV wide. Within that stretch it comes nearest at 1.88 eV, where ε is 1.8 + 28i across c and −1.9 + 28i along c."]}, "run_times": {"this_property": ["r²SCAN single point with independent-particle optics (8 atoms, 768 k-points, 384-point k-mesh for the optics, 131 bands, k·p interpolation between the k-points, spin-polarised): 3.1 min on 4 vCPUs (AMD EPYC)."]}}